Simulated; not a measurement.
{"formula": "HfGa3", "space_group": "I4/mmm", "property": "electron–phonon coupling and superconductivity", "method": {"name": "Harmonic phonons and their coupling to the electrons by linear response in PBEsol, with spin–orbit coupling, and then the isotropic Eliashberg equations, with an assumed μ* of 0.13, the conventional value (arXiv:cond-mat/9604124), which we take at the phonons' root mean square energy", "program": "dft", "known_error": "In our tests on 11 heavy superconductors it gave 0.4 to 3.4 times the measured transition temperatures, and typically 0.8 times."}, "notes": ["The mesh of phonons stands for a supercell 12 Å wide. The electrons' smearing of 0.4 eV, with which the phonons were calculated, can hide a weak charge-density wave. For the sums over the Fermi surface, the phonons and their coupling were interpolated onto a much denser mesh.", "A transition temperature of zero means that none was found down to 0.1 K.", "It's in PBEsol since the DFT code's linear response in r²SCAN doesn't take spin–orbit coupling."], "caution": "Some of these results are doubtful; see the notes after them.", "values": {"electron_phonon_coupling_lambda": 0.27, "lambda_by_the_element_that_moves": {"Hf": 0.07, "Ga": 0.2}, "three_lowest_branches_share_of_lambda_percent": 33, "most_strongly_coupled_share_of_the_zone_that_gives_half_of_lambda_percent": 42, "superconducting_temperature_K": 0.0, "superconducting_temperature_at_other_mu_star_K": {"0.10": 0, "0.16": 0}, "superconducting_temperature_anisotropic_K": 0.0, "sommerfeld_coefficient_with_phonon_enhancement_mJ_per_K2_per_mol_of_formula_units": 3.0, "states_of_both_spins_at_fermi_level_per_eV_per_atom": 0.25, "plasma_energy_eV": 5.3, "root_mean_square_fermi_speed_1e6_m_per_s": 0.85, "coupling_weighted_logarithmic_mean_phonon_energy_meV": 15, "coupling_weighted_root_mean_square_phonon_energy_meV": 17, "lambda_times_mean_square_phonon_energy_meV2": 77, "phonon_energy_below_which_half_of_lambda_lies_meV": 16, "highest_phonon_energy_meV": 29}, "structure": {"cell": {"a": 3.858, "c": 9.023}, "sites": [["Hf", "2a", 0, 0, 0], ["Ga", "2b", 0, 0, 0.5], ["Ga", "4d", 0, 0.5, 0.25]], "relaxed_in": "r²SCAN", "starting_structure": "a measured one from the Crystallography Open Database"}, "ground_state": {"method": "r²SCAN", "program": "dft", "energy_above_hull_meV_per_atom": 0, "magnetic_order": "none"}, "notes_on_the_results": {"notes": ["The values aren't for the structure given, but for the one to which it relaxes again in PBEsol without spin–orbit coupling, where its volume is 1.5% smaller.", "With an eighth of the points on the mesh for the Fermi surface, λ comes out 1% higher. The full mesh's density of states is within 3% of the converged one. The phonons' own mesh wasn't refined. The phonons were calculated directly at none of the wavevectors that would double the primitive cell, so an instability there could be missed."]}, "run_times": {"this_property": ["PBEsol single point (4 atoms, 147 k-points): 5 s on 4 vCPUs (AMD EPYC).", "PBEsol relaxation, 2 runs (4 atoms, 5 steps): 8 s (576 k-points) and 20 s (3,200 k-points) on 4 vCPUs (AMD EPYC).", "PBEsol+SOC DFPT electron–phonon coupling with its ground state, Boltzmann resistivity and Eliashberg equations (4 atoms, 9×9×9 k-mesh, 3×3×3 q-mesh, 22×22×22 fine k- and q-mesh): 91 min on 60 vCPUs (Intel Xeon).", "Together these used 91 vCPU-hours."]}}